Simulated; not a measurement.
{"formula": "C3H6N6O5", "space_group": "P2_1/c", "property": "orbital make-up of the electronic states", "method": {"name": "r²SCAN+rVV10, with Löwdin's projections of the states", "program": "our DFT code", "known_error": "In our tests on 61 crystals, our DFT code and VASP agreed within 0.05 eV on a centre and 1 point on a share nine times in ten, but another choice of orbitals often changes a share by 10 to 60% of itself, and typically moves a centre by 0.1 eV, or by 0.3 for an early metal's d and 0.7 for a metal's p."}, "notes": ["Our DFT code projects the states on free atoms' orbitals, made orthogonal by Löwdin's method, and our own script averages over energy, so counts and shares are approximate.", "A shell's centre is the mean energy of the middle 80% of its filled states, over all its element's atoms, and its marks are the means around their 10% and 90% points. Its count includes its share of the bonds, so a formally empty shell has one too.", "What a shell has below the lowest energy that is counted, as in the 2s bands of N, O and F, is left out, so its count can be short.", "Energies are from the valence-band top, and states are counted down to −12 eV. A shell may have gaps between its marks, so its centre is a mean and needn't be a level. Weight in a distant band can pull a mark far out, and the centre too.", "The shares of the highest filled and the lowest empty state are means over any states that are degenerate with them. Those within 0.3 eV can differ, since a flatter band nearby can outweigh that state.", "The rest of the states lies in shells that aren't named, such as most elements' outer s, or in no orbital, as between the atoms.", "The remaining notes are on the crystal's structure and ground state.", "In a crystal of molecules, the gap in r²SCAN+rVV10 was typically 35 to 45% narrower than by G₀W₀ in our tests."], "structure": {"cell": {"a": 10.003, "b": 7.665, "c": 9.985, "beta": 103.55}, "sites": [["C", "4e", 0.1497, 0.1077, 0.0336], ["C", "4e", 0.253, 0.0319, 0.2368], ["C", "4e", 0.2784, 0.024, 0.3853], ["H", "4e", 0.0175, 0.7395, 0.0382], ["H", "4e", 0.0451, 0.1524, 0.8367], ["H", "4e", 0.3401, 0.5629, 0.3893], ["H", "4e", 0.3407, 0.5882, 0.2202], ["H", "4e", 0.4507, 0.7059, 0.3405], ["H", "4e", 0.4733, 0.4939, 0.3262], ["O", "4e", 0.093, 0.6476, 0.8559], ["O", "4e", 0.1467, 0.1344, 0.1664], ["O", "4e", 0.1882, 0.5736, 0.0656], ["O", "4e", 0.4028, 0.1314, 0.5919], ["O", "4e", 0.4492, 0.2182, 0.4006], ["N", "4e", 0.059, 0.1907, 0.9358], ["N", "4e", 0.1849, 0.5684, 0.9404], ["N", "4e", 0.2488, 0.0001, 0.0215], ["N", "4e", 0.3142, 0.5479, 0.6548], ["N", "4e", 0.3801, 0.1283, 0.4639], ["N", "4e", 0.4, 0.589, 0.3191]], "relaxed_in": "r²SCAN+rVV10", "starting_structure": "a measured one from the Crystallography Open Database"}, "values": {"filled_shells": {"C 2p": {"electrons_per_atom": 1.9, "centre_eV": -5.28, "lower_mark_eV": -9.5, "upper_mark_eV": -0.7}, "H 1s": {"electrons_per_atom": 0.5, "centre_eV": -7.73, "lower_mark_eV": -9.5, "upper_mark_eV": -6.6}, "O 2p": {"electrons_per_atom": 4.3, "centre_eV": -4.0, "lower_mark_eV": -8.6, "upper_mark_eV": -1.4}, "N 2p": {"electrons_per_atom": 3.1, "centre_eV": -6.07, "lower_mark_eV": -9.3, "upper_mark_eV": -1.4}}, "shares_within_0.3_eV_of_the_valence_band_top_percent": {"N 2p": 61, "C 2p": 21, "O 2p": 16, "the rest": 2}, "shares_within_0.3_eV_of_the_conduction_band_bottom_percent": {"O 2p": 58, "N 2p": 39, "the rest": 3}, "shares_of_the_highest_filled_state_percent": {"N 2p": 60, "C 2p": 21, "O 2p": 17, "the rest": 2}, "shares_of_the_lowest_empty_state_percent": {"O 2p": 57, "N 2p": 39, "the rest": 4}}, "ground_state": {"method": "r²SCAN+rVV10", "program": "our DFT code", "energy_above_hull_meV_per_atom": 468, "magnetic_order": "none"}, "run_times": {"this_property": ["Our DFT code, r²SCAN+rVV10 single point with density of states (80 atoms, 36 k-points, 288-point k-mesh for the density of states): 4.9 min on 16 vCPUs (Intel Xeon)."]}}